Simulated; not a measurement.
{"formula": "Rb4PbNp3O12", "space_group": "Im-3m", "property": "magnetic ground state among collinear orders", "method": {"name": "r²SCAN+U (U = 1 eV on Np)", "program": "dft", "known_error": "Our tests don't give its error for the magnetic order of a compound of Np or Pu, and it can choose the wrong order, or give one to a crystal that really has none."}, "notes": ["The moments are spins alone, and a site's is that within a sphere whose radius is about 0.4 of its atom's shortest bond.", "A label such as O2 counts that element's sites, in the structure's order.", "The values with spin–orbit coupling rest on a further run, with no atom moved and the spins started along c. All the others leave it out. A small change in an actinide's spin doesn't show that the coupling matters little.", "The moments on neptunium are the spins alone, without the orbital moment, which opposes the spin and is usually as large or larger. The real moments on neptunium, and their order, may be quite different, or they may vanish.", "With spin–orbit coupling a gap in r²SCAN+U is usually too narrow, so it needn't be nearer the real one than the gap without."], "caution": "Some of these results are doubtful; see the notes after them.", "values": {"magnetic_order": "antiferromagnetic", "kind_of_order_is_decided_in_this_method": true, "net_moment_μB_per_formula_unit": 0.0, "site_moments_μB": {"Np": [0.98, -0.98], "O2": [0.05, -0.05]}, "with_spin_orbit": {"sizes_of_spin_moments_μB": {"Np": 0.91}}, "without_it_on_the_same_k_points": {"sizes_of_spin_moments_μB": {"Np": 0.98}}, "list_of_orders": [{"order": "the ground state's order (spins opposed in all of the Np–Np pairs at 4.36 Å)", "energy_meV_per_magnetic_atom": -15.4}, {"order": "spins opposed in 2/3 of the Np–Np pairs at 4.36 Å", "energy_meV_per_magnetic_atom": -10.6}, {"order": "spins opposed in 1/3 of the Np–Np pairs at 4.36 Å", "energy_meV_per_magnetic_atom": -5.5}, {"order": "parallel spins", "energy_meV_per_magnetic_atom": 0}]}, "structure": {"cell": {"a": 8.726}, "sites": [["Rb", "8c", 0.25, 0.25, 0.25], ["Pb", "2a", 0, 0, 0], ["Np", "6b", 0, 0.5, 0.5], ["O", "12d", 0.25, 0, 0.5], ["O", "12e", 0.2813, 0, 0]], "relaxed_in": "r²SCAN+U (U = 1 eV on Np)", "starting_structure": "a calculated one from the Alexandria database"}, "ground_state": {"method": "r²SCAN+U", "program": "dft", "energy_above_hull_meV_per_atom": 0}, "notes_on_the_results": {"notes": ["By their coarse meshes of k-points, the list's energies can be several meV off.", "Spins are opposed in all of the Np–Np pairs at 4.36 Å and in none at 6.17 Å. The spins form alternating (111) layers, 2.5 Å apart. The pairs that O bridges at over 140° are Np–O–Np at 4.36 Å (180°), all opposed.", "This is the lowest state found from five collinear starts. The list's distances and energies, per Np, are from rougher runs with fewer k-points, on the structure relaxed from parallel spins. With the full k-points, and relaxed only where that promised a gain, this state lies 15.5 meV per Np below parallel spins. Relaxing this order promised next to no gain, so its structure is the one to which the parallel start relaxed. The list leaves out the state without moments, which lies at +906.", "The electrons with a U may settle in several states, and this is the lowest that a search found in this cell.", "The ground state's band edges weren't searched for again with spin–orbit coupling, so its gap with that may be too wide."]}}